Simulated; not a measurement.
{"formula": "MgSbO2Br", "space_group": "P2_1/m", "property": "relaxed structure and formation energy", "method": {"name": "r²SCAN+rVV10", "program": "dft", "known_error": "On layered crystals in our tests, it missed measured formation enthalpies by 0.08 eV per atom and volumes by 1.9% on average. Its competing phases and elements may have used any of our builds. Put on one zero, their energies agreed within 0.13 meV per atom in nine of ten, but about one magnetic run in fifty ended in another state."}, "notes": ["A learned potential took the relaxation's first steps, and DFT finished it. No distortion of lower symmetry was looked for, except any that an order of spins or orbitals brings, so the crystal may be unstable against one.", "The values with spin–orbit coupling rest on a further run, with no atom moved. All the others leave it out.", "The hull is built from a list of measured and predicted phases of these elements, in the same method. Most of those were relaxed by a learned potential and then loosely by DFT, which in a few left the potential's cell as it was.", "A label such as O1 counts that element's sites, in the structure's order.", "Our list of phases has no other structure of this formula, so none was compared.", "The gap in r²SCAN+rVV10 is typically 20 to 30% too narrow, by our tests."], "values": {"formation_energy_eV_per_atom": -1.87, "energy_above_hull_meV_per_atom": 34, "cohesive_energy_eV_per_atom": 4.23, "band_gap_eV": 3.15, "gap_is_direct": false, "least_direct_gap_eV": 3.56, "density_g_per_cm3": 4.92, "volume_Å3_per_atom": 17.41, "magnetic_order": "none", "formation_energy_with_spin_orbit_eV_per_atom": -1.861, "band_gap_with_spin_orbit_eV": 3.11, "least_direct_gap_with_spin_orbit_eV": 3.5, "dimensions_of_bonding": 3, "is_polar": false, "nearest_neighbours_Å": {"Sb–O": 2.02, "Mg–O": 2.06, "Mg–Br": 2.6}, "neighbours": {"Mg": "4 O (1 at 2.06, 2 at 2.09 and 1 at 2.15 Å) and 1 Br at 2.60 Å [distorted MgO₄Br square pyramid]", "Sb": "4 O (1 at 2.02, 1 at 2.16 and 2 at 2.18 Å), 3 Br (2 at 3.22 and 1 at 3.36 Å) and 2 Mg at 3.23 Å", "O1": "1 Sb at 2.02 Å and 3 Mg (1 at 2.06 and 2 at 2.09 Å)", "O2": "1 Mg at 2.15 Å and 3 Sb (1 at 2.16 and 2 at 2.18 Å)", "Br": "1 Mg at 2.60 Å and 3 Sb (2 at 3.22 and 1 at 3.36 Å)"}, "shortest_distances_of_other_pairs_Å": {"Mg–Mg": 3.03, "Sb–Sb": 3.5}, "lowest_mixture_of_other_formulas": [{"formula": "Mg7Sb10O18Br8", "space_group": "P-1", "share_of_atoms": 0.782, "formation_energy_eV_per_atom": -1.811, "structure_is_by_analogy": true}, {"formula": "MgO", "space_group": "Fm-3m", "share_of_atoms": 0.145, "formation_energy_eV_per_atom": -3.026, "structure_is_from": "the Materials Project"}, {"formula": "SbBr3", "space_group": "Pnma", "share_of_atoms": 0.073, "formation_energy_eV_per_atom": -0.663, "structure_is_from": "the Materials Project"}], "energy_above_that_mixture_meV_per_atom": 34}, "structure": {"cell": {"a": 6.109, "b": 3.935, "c": 7.33, "beta": 98.92}, "sites": [["Mg", "2e", 0.1154, 0.25, 0.3901], ["Sb", "2e", 0.1834, 0.25, 0.896], ["O", "2e", 0.0009, 0.25, 0.6406], ["O", "2e", 0.9694, 0.25, 0.1043], ["Br", "2e", 0.5141, 0.25, 0.3081]], "relaxed_in": "r²SCAN+rVV10", "before_relaxation": {"source": "a calculated one from the Alexandria database", "space_group": "P2_1/m", "cell": {"a": 6.567, "b": 4.043, "c": 7.255, "beta": 91.05}, "sites": [["Mg", "2e", 0.0925, 0.25, 0.37], ["Sb", "2e", 0.1805, 0.25, 0.8845], ["O", "2e", 0.0147, 0.25, 0.6414], ["O", "2e", 0.9586, 0.25, 0.1035], ["Br", "2e", 0.4649, 0.25, 0.2806]]}}, "notes_on_the_results": {"notes": ["Through its 4 O and 1 Br, Mg shares edges with 2 Mg and 3 Sb, and corners with 2 Mg (Mg–O–Mg 140°) and 3 Sb. Through its 4 O and 3 Br, Sb shares edges with 3 Mg and 6 Sb, and corners with 3 Mg.", "The strongest bonds, judged by their lengths, form layers, but the longer bonds between those, of which the shortest is Sb–Br at 3.22 Å, add up to enough for the network to count as three-dimensional. They wouldn't if all were about 0.1 Å longer, so calling it three-dimensional says little about how firmly the layers hold.", "The formation energy is relative to hcp Mg, rhombohedral Sb, O₂ molecules and solid Br₂.", "No moments survive from a start with parallel spins.", "The band gap is indirect, from the zone-boundary point k = (0.5, 0, −0.5) to a point near k = (0.5, 0.38, −0.5). The least direct gap lies at the zone-boundary point k = (0, 0, 0.5). Here k is in the reciprocal axes of the conventional cell."]}, "run_times": {"relaxation_and_ground_state": ["The learned potential PET-MAD, first guess at the structure, which DFT may not use (10 atoms): 17 s on 4 vCPUs (AMD EPYC).", "r²SCAN+rVV10 single point, 2 runs (10 atoms): 5 s (36 k-points) and 12 s (48 k-points, spin-polarised) on 4 vCPUs (Intel Xeon).", "r²SCAN+rVV10 relaxation, 3 runs (10 atoms): from 6 s (210 k-points, 2 steps) to 11 s (60 k-points, 2 steps) on 16 vCPUs (Intel Xeon), summing to 27 s.", "r²SCAN+rVV10 single point with band energies (10 atoms, 60 k-points, bands at 122 k-points): 5 s on 16 vCPUs (AMD EPYC).", "r²SCAN+rVV10 single point with band energies, 4 runs (10 atoms, 60 k-points): from 6 s (bands at 15 k-points) to 9 s (bands at 43 k-points) on 4 vCPUs (Intel Xeon), summing to 29 s.", "r²SCAN+rVV10+SOC single point with band energies (10 atoms, 36 k-points, bands at 14 k-points): 8 s on 16 vCPUs (Intel Xeon).", "Together these used 15 vCPU-minutes."]}}